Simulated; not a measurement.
{"series": "Knocking atoms off bare Cu(111), then modified (added I: 3 in the cell, or 4.6 per nm²), along the normal", "what_changes": "the kicked atoms", "about": "These values are gathered from the members' own records, and the series may have further members that aren't given here. A pair of members is compared in the methods that have both. The methods disagree on it if two put it in opposite orders, each by more than any stated margin, and it's otherwise too close to tell if one is within that margin. Signs are counted likewise. A percentage is null where the mean size is within the margin. Agreement between methods doesn't show that they're right.", "quantities": [{"quantity": "the least kick that takes it off, in eV", "methods_and_checks": ["Molecular dynamics in r²SCAN in VASP, on few k-points, with each threshold found to within 3%. Where surfaces are compared, each has one site, chosen for its few bonds to the host, and beside a foreign atom if any is. It needn't be the easiest site. A group's atoms all get the same velocity, and the threshold for a recoil of just one of them could be quite different. A sample was searched again in other functionals. Three thresholds in r²SCAN were checked against electron-beam damage. A threshold's largest part is the energy to free an atom, which was checked by 24 elements' cohesive energies, without zero-point or spin–orbit terms. In r²SCAN those are a mean of 0.36 eV (6%) off, and the differences between elements 0.51 eV (25%), of which 94% have the right sign. The three thresholds meet the marks that were set beforehand, but those differences miss theirs, of 20%, so a comparison between elemental solids is rough."], "members": [{"member": "CuI from atom 49, with 11 bonds to Cu", "r²SCAN": 5.97}, {"member": "I from atom 60, with 3 bonds to Cu", "r²SCAN": 3.07}]}, {"quantity": "the frozen removal energy, in eV", "methods_and_checks": ["In VASP, on few k-points. The energy to take the kicked atoms far away with every atom frozen, theirs and the slab's, as single points on the r²SCAN structure. The slab and the free atoms are each neutral, and each the lowest that a few starting spins led to. The other methods start from r²SCAN's electronic states, and only rVV10 has long-range dispersion. Nothing relaxes, so it's more than a desorption energy. It can't be measured."], "members": [{"member": "CuI from atom 49, with 11 bonds to Cu", "r²SCAN": 4.71, "r²SCAN+rVV10": 5.27, "PBEsol": 5.01, "RPBE": 3.01}, {"member": "I from atom 60, with 3 bonds to Cu", "r²SCAN": 2.85, "r²SCAN+rVV10": 3.14, "PBEsol": 3.09, "RPBE": 2.15}], "agreement": {"margin": 0.1, "all methods": {"on_each_member's_sign": {"agree": 2, "disagree": 0}, "on_each_pair's_order": {"agree": 1, "disagree": 0}}, "r²SCAN+rVV10 against r²SCAN": {"on_each_member's_sign": {"agree": 2, "disagree": 0}, "on_each_pair's_order": {"agree": 1, "disagree": 0}, "mean_difference": 0.425, "mean_absolute_difference_as_percent_of_the_mean_size": 11.2, "mean_absolute_difference_in_changes_between_members_as_percent_of_their_mean_size": 14.5}, "PBEsol against r²SCAN": {"on_each_member's_sign": {"agree": 2, "disagree": 0}, "on_each_pair's_order": {"agree": 1, "disagree": 0}, "mean_difference": 0.27, "mean_absolute_difference_as_percent_of_the_mean_size": 7.1, "mean_absolute_difference_in_changes_between_members_as_percent_of_their_mean_size": 3.2}, "RPBE against r²SCAN": {"on_each_member's_sign": {"agree": 2, "disagree": 0}, "on_each_pair's_order": {"agree": 1, "disagree": 0}, "mean_difference": -1.2, "mean_absolute_difference_as_percent_of_the_mean_size": 31.7, "mean_absolute_difference_in_changes_between_members_as_percent_of_their_mean_size": 53.8}}}]}